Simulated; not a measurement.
{"formula": "Sc4Co3Pd", "space_group": "P4/mmm", "property": "magnetic ground state among collinear orders", "method": {"name": "r²SCAN", "program": "dft", "known_error": "On metals of V to Ni other than oxides and halides in our tests, it told rightly whether a magnet has a net moment or is an antiferromagnet in 82 of 96, made strong magnets' net moments 14% too large on average, and gave moments to 13 of 22 that have no magnetic order. Its competing phases and elements may have used any of our builds. Put on one zero, their energies agreed within 0.13 meV per atom in nine of ten, but about one magnetic run in fifty ended in another state."}, "notes": ["The moments are spins alone, and a site's is that within a sphere whose radius is about 0.4 of its atom's shortest bond.", "A label such as Co1 counts that element's sites, in the structure's order.", "The polarisation is averaged over about 0.1 eV.", "Moments that are too large can reverse the polarisation's sign, as they do in iron.", "r²SCAN puts the magnetic metals Cr, Fe and Co too low in energy beside many of their compounds, so one that has been made can seem unstable, most of all where that element is among its competing phases.", "In our tests r²SCAN made most magnetic metals' net moments too large, a few by over half. A weak moment can be several times too large, and even a large one may not be real."], "caution": "Some of these results are doubtful; see the notes after them.", "values": {"magnetic_order": "ferromagnetic", "kind_of_order_is_decided_in_this_method": true, "net_moment_μB_per_formula_unit": 1.34, "magnetisation_T": 0.12, "site_moments_μB": {"Sc": -0.29, "Co1": 1.28, "Co2": 1.37, "Co3": 1.29, "Pd": 0.1}, "spin_polarisation_at_fermi_level_percent": 46, "list_of_orders": [{"order": "parallel spins", "energy_meV_per_magnetic_atom": 0}, {"order": "spins opposed in none of the Co1–Co3 pairs at 3.19 Å and all of the Co1–Co2 pairs at 3.20 Å", "energy_meV_per_magnetic_atom": 15.4}, {"order": "spins opposed in half of the Co1–Co3 pairs at 3.19 Å and none of the Co1–Co2 pairs at 3.20 Å", "energy_meV_per_magnetic_atom": 21}, {"order": "spins opposed in all of the Co1–Co3 pairs at 3.19 Å and none of the Co1–Co2 pairs at 3.20 Å", "energy_meV_per_magnetic_atom": 75}]}, "structure": {"cell": {"a": 4.508, "c": 6.39}, "sites": [["Sc", "4i", 0, 0.5, 0.2415], ["Co", "1a", 0, 0, 0], ["Co", "1b", 0, 0, 0.5], ["Co", "1c", 0.5, 0.5, 0], ["Pd", "1d", 0.5, 0.5, 0.5]], "relaxed_in": "r²SCAN", "starting_structure": "a calculated one from the Alexandria database"}, "ground_state": {"method": "r²SCAN", "program": "dft", "energy_above_hull_meV_per_atom": 15}, "notes_on_the_results": {"notes": ["By their coarse meshes of k-points, the list's energies can be several meV off.", "The opposed moments on Sc are too small to count in the order's name, and over 0.5 μB they would make it ferrimagnetic.", "This is the lowest state found from 14 collinear starts. The list's distances and energies, per Co, are from rougher runs with fewer k-points, on the structure relaxed from parallel spins. With the two compared states relaxed and with the full k-points, the best other state lies 14.8 meV per Co higher. The list leaves out further states, from +51 up."]}}